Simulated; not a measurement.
{"formula": "RbU(SO4)2", "space_group": "P6_3/mmc", "property": "lattice thermal conductivity", "of": {"temperature_K": 600}, "method": {"name": "the phonons' Boltzmann equation by relaxation times, with three-phonon and isotope scattering but none by spins, and wave-like tunnelling between branches, on forces from r²SCAN+U", "program": "The DFT code and phono3py 4.13, with our own scripts for the force constants", "known_error": "In our tests near 300 K, some in PBEsol, crystals that were too anharmonic for this method or had imaginary modes came out at 0.3 to 4 times the measured value."}, "notes": ["The forces are those of the ferromagnetic state that was calculated, at 0 K. Heat that the spins carry is left out, and so is their scattering of phonons. That scattering would lower the lattice's part, above all where the spins are disordered. In our test at 300 K, MnF₂, MnO and MnTe, and NiO and Fe₂O₃ with a U, came out at 0.7 to 1.4 times their measured conductivities, but Cr₂O₃ at 3.4 times.", "An element's sites are numbered in the order in which the structure lists them.", "The vibrations are calculated without spin–orbit coupling, which can shift them with such heavy atoms.", "The remaining notes are on the crystal's structure and ground state.", "A real form can lie above another if it is made at high pressure or temperature. DFT can also misrank two forms, as r²SCAN puts rutile above anatase, and hcp Co above bcc.", "The ground state's moments on uranium are the spins alone, without the orbital moments that spin–orbit coupling brings. The real moments on uranium, and their order, may be quite different, or they may vanish.", "In our tests on UO₂, CeO₂ and CeF₃, the gap in r²SCAN+U was about 1 to 3 eV too narrow (against the measured gaps in Chen and Kaltsoyannis, J. Phys. Chem. C 126, 11426, 2022; Lukens et al., Chemical Science, 2023; and Itoh et al., Journal of Luminescence, 2009).", "With spin–orbit coupling a gap in r²SCAN+U is usually too narrow, so it needn't be nearer the real one than the gap without.", "r²SCAN+U can choose the wrong magnetic order, or give one to a crystal that really has none."], "caution": "Some of these results are doubtful; see the notes after them.", "structure": {"cell": {"a": 5.325, "c": 14.1}, "sites": [["Rb", "2c", "1/3", "2/3", 0.25], ["U", "2a", 0, 0, 0], ["S", "4f", "1/3", "2/3", 0.5967], ["O", "4f", "1/3", "2/3", 0.009], ["O", "12k", 0.1819, 0.3638, 0.6312]], "relaxed_in": "r²SCAN+U (U = 1 eV on uranium)", "starting_structure": "a measured one from the Crystallography Open Database"}, "values": {"conductivity_W_per_m_K": null}, "ground_state": {"method": "r²SCAN+U", "program": "dft", "energy_above_hull_meV_per_atom": 27, "magnetic_order": "ferromagnetic", "kind_of_order_is_decided_in_this_method": false}, "notes_on_the_results": {"notes": ["The conductivity isn't settled, since the fitted force constants give imaginary phonons, among them one of 60i cm⁻¹ at Γ, moving the atoms mostly perpendicular to c, with 58% of its kinetic energy on O (40% on O1 and 18% on O2) and 35% on U, so the crystal is probably unstable at 0 K in this method.", "With the imaginary modes simply left out, phono3py gives 2.9 W/(m K) at 600 K, as a mean over directions, with principal values from 2.5 to 3.7. That is by relaxation times and tunnelling, and without four-phonon scattering. It may be far off, and counts as no value. In our test in DFT, five real crystals with modes of up to 110i cm⁻¹ came out at 0.3 to 1.9 times their measured conductivities.", "Its harmonic spectrum, by frozen waves, isn't settled, since shifts of the atoms by about 0.003 Å changed the energy or the moments by more than harmonic forces allow. So its stability isn't known, and the same may have spoilt the numbers here.", "The remaining notes are on the crystal's structure and ground state.", "Another structure of this formula, in space group P6_3/mmc too, with much the same sites, lies 6 meV per atom below the crystal.", "The magnetic order is undecided, since the lowest states are too close to rank with confidence.", "The gap depends on the order: in r²SCAN+U and on the same k-points, another state, with opposed spins and no net moment, has a gap that is 0.07 eV wider."]}, "run_times": {"this_property": ["Drawing of randomly displaced supercells: 2 s on 4 vCPUs (AMD EPYC).", "r²SCAN+U single point, 48 runs (spin-polarised): from 8.2 min (72 atoms, 3 k-points) to 68 min (96 atoms, 4 k-points) on 16 vCPUs (AMD EPYC), summing to 22 h.", "r²SCAN+U single point, 2 runs (120 atoms, 2×2×2 k-mesh, spin-polarised): 51 to 62 min each on 32 vCPUs (Intel Xeon).", "r²SCAN+U single point, with its SCF unconverged, 2 runs (120 atoms, 2×2×2 k-mesh, spin-polarised): 32 min each on 16 vCPUs (AMD EPYC).", "PBEsol+U single point, 9 runs (24 atoms, spin-polarised): from 14 s (32 k-points, light settings) to 8.0 min (50 k-points) on 4 vCPUs (AMD EPYC), summing to 20 min.", "PBEsol+U search for the lowest filling of the orbitals, 2 runs (24 atoms, 9 k-points, spin-polarised, light settings): 8 s to 2.9 min each on 4 vCPUs (AMD EPYC).", "PBEsol+U relaxation (24 atoms, 50 k-points, spin-polarised, 7 steps): 48 s on 16 vCPUs (AMD EPYC).", "PBEsol+U single point with band energies, 2 runs (24 atoms, 147 k-points, spin-polarised): 11 s (bands at 8 k-points) and 21 s (bands at 39 k-points) on 16 vCPUs (AMD EPYC).", "PBEsol+U DFPT permittivity and Born charges with their ground state (24 atoms, 50 k-points, spin-polarised): 1.7 min on 16 vCPUs (AMD EPYC).", "phono3py, harmonic phonons, after a fit of force constants to given forces (24 atoms, 243 q-points): 41 s on 16 vCPUs (AMD EPYC).", "phono3py, phonon Boltzmann transport by relaxation times with three-phonon scattering, after a fit of force constants to given forces (24 atoms, 243 q-points): 1.7 min on 16 vCPUs (AMD EPYC).", "Together these used 431 vCPU-hours."]}}